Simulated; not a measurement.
{"formula": "La2CrO6", "space_group": "C2/c", "property": "shifts of the vibrations at Γ with pressure", "method": {"name": "harmonic modes at Γ, from force constants by perturbation theory in r²SCAN, in cells with 2% less and more volume, with the shape and atoms relaxed", "program": "The DFT code, with our own scripts for the modes and their slopes", "known_error": "In our tests on 14 insulators without moments, half of 62 measured slopes, all under 10 cm⁻¹ per GPa, were met within 0.4, and nine in ten within 1.1."}, "notes": ["A Grüneisen parameter is −d ln ν/d ln V, and a slope is that times the frequency over the bulk modulus, both at zero pressure and 0 K.", "In our tests, two codes' Grüneisen parameters differed by up to 0.15 for lines above 170 cm⁻¹, and mostly by up to 0.4 for those from 90 to 150, and none under 90 was compared. For a line near 90 cm⁻¹ that pressure softens fast, they were −5.9 and −4.4.", "Polar modes are taken at their transverse frequencies.", "The cell's angles change too, so the axes' changes needn't add up to the volume's.", "The remaining notes are on the crystal's structure and ground state.", "The gap in r²SCAN is typically 20 to 30% too narrow, by our tests."], "structure": {"cell": {"a": 14.443, "b": 4.403, "c": 8.447, "beta": 107.29}, "sites": [["La", "8f", 0.1697, 0.0077, 0.0847], ["Cr", "4e", 0, 0.4581, 0.25], ["O", "8f", 0.0013, 0.2368, 0.4074], ["O", "8f", 0.0978, 0.3329, 0.7976], ["O", "8f", 0.2437, 0.4791, 0.622]], "relaxed_in": "r²SCAN", "starting_structure": "a measured one from the Crystallography Open Database"}, "values": {"highest_mode_slope_cm-1_per_GPa": 3.1, "highest_mode_gruneisen_parameter": 0.36, "least_gruneisen_parameter_of_modes_from_50_cm-1": 0.09, "modes": [{"frequency_cm-1": 79, "symmetry": "Bg", "allowed_in": "Raman", "gruneisen_parameter": 1.4, "slope_cm-1_per_GPa": 1.0, "kinetic_energy_and_motion": "La 70%, O 23%"}, {"frequency_cm-1": 82, "symmetry": "Au", "allowed_in": "infrared", "gruneisen_parameter": 3.2, "slope_cm-1_per_GPa": 2.4, "kinetic_energy_and_motion": "La 70%, O 21%"}, {"frequency_cm-1": 104, "symmetry": "Ag", "allowed_in": "Raman", "gruneisen_parameter": 0.8, "slope_cm-1_per_GPa": 0.8, "kinetic_energy_and_motion": "La 95%"}, {"frequency_cm-1": 105, "symmetry": "Bu", "allowed_in": "infrared", "gruneisen_parameter": 1.3, "slope_cm-1_per_GPa": 1.2, "kinetic_energy_and_motion": "La 78%, O 17%"}, {"frequency_cm-1": 108, "symmetry": "Au", "allowed_in": "infrared", "gruneisen_parameter": 2.4, "slope_cm-1_per_GPa": 2.3, "kinetic_energy_and_motion": "La 47%, O 34%, Cr 19%"}, {"frequency_cm-1": 111, "symmetry": "Bu", "allowed_in": "infrared", "gruneisen_parameter": 2.2, "slope_cm-1_per_GPa": 2.2, "kinetic_energy_and_motion": "O 39%, La 37%, Cr 24%"}, {"frequency_cm-1": 112, "symmetry": "Bg", "allowed_in": "Raman", "gruneisen_parameter": 0.4, "slope_cm-1_per_GPa": 0.4, "kinetic_energy_and_motion": "O 67%, Cr 20%"}, {"frequency_cm-1": 124, "symmetry": "Bu", "allowed_in": "infrared", "gruneisen_parameter": 0.7, "slope_cm-1_per_GPa": 0.7, "kinetic_energy_and_motion": "O 65%, La 22%"}, {"frequency_cm-1": 124, "symmetry": "Ag", "allowed_in": "Raman", "gruneisen_parameter": 2.2, "slope_cm-1_per_GPa": 2.5, "kinetic_energy_and_motion": "La 99%"}, {"frequency_cm-1": 126, "symmetry": "Bg", "allowed_in": "Raman", "gruneisen_parameter": 1.9, "slope_cm-1_per_GPa": 2.2, "kinetic_energy_and_motion": "La 83%"}, {"frequency_cm-1": 139, "symmetry": "Bg", "allowed_in": "Raman", "gruneisen_parameter": 3.1, "slope_cm-1_per_GPa": 4.0, "kinetic_energy_and_motion": "O 53%, La 29%, Cr 18%"}, {"frequency_cm-1": 141, "symmetry": "Ag", "allowed_in": "Raman", "gruneisen_parameter": 2.2, "slope_cm-1_per_GPa": 2.8, "kinetic_energy_and_motion": "O 56%, Cr 39%; shifts CrO₄ groups"}, {"frequency_cm-1": 147, "symmetry": "Bu", "allowed_in": "infrared", "gruneisen_parameter": 1.3, "slope_cm-1_per_GPa": 1.8, "kinetic_energy_and_motion": "O 90%; turns CrO₄ groups"}, {"frequency_cm-1": 152, "symmetry": "Bg", "allowed_in": "Raman", "gruneisen_parameter": 2.9, "slope_cm-1_per_GPa": 4.0, "kinetic_energy_and_motion": "O 47%, Cr 38%; shifts CrO₄ groups"}, {"frequency_cm-1": 156, "symmetry": "Au", "allowed_in": "infrared", "gruneisen_parameter": 4.8, "slope_cm-1_per_GPa": 6.9, "kinetic_energy_and_motion": "O 95%; turns CrO₄ groups"}, {"frequency_cm-1": 163, "symmetry": "Ag", "allowed_in": "Raman", "gruneisen_parameter": 4.9, "slope_cm-1_per_GPa": 7.4, "kinetic_energy_and_motion": "O 96%; turns CrO₄ groups"}, {"frequency_cm-1": 174, "symmetry": "Bu", "allowed_in": "infrared", "gruneisen_parameter": 3.52, "slope_cm-1_per_GPa": 5.6, "kinetic_energy_and_motion": "O 68%, Cr 17%; stretches La–O"}, {"frequency_cm-1": 174, "symmetry": "Bg", "allowed_in": "Raman", "gruneisen_parameter": 2.41, "slope_cm-1_per_GPa": 3.9, "kinetic_energy_and_motion": "La 84%"}, {"frequency_cm-1": 183, "symmetry": "Au", "allowed_in": "infrared", "gruneisen_parameter": 1.7, "slope_cm-1_per_GPa": 2.9, "kinetic_energy_and_motion": "La 96%"}, {"frequency_cm-1": 184, "symmetry": "Ag", "allowed_in": "Raman", "gruneisen_parameter": 1.5, "slope_cm-1_per_GPa": 2.5, "kinetic_energy_and_motion": "La 94%"}, {"frequency_cm-1": 201, "symmetry": "Bg", "allowed_in": "Raman", "gruneisen_parameter": 1.6, "slope_cm-1_per_GPa": 3.0, "kinetic_energy_and_motion": "O 99%; turns CrO₄ groups"}, {"frequency_cm-1": 254, "symmetry": "Au", "allowed_in": "infrared", "gruneisen_parameter": 2.39, "slope_cm-1_per_GPa": 5.6, "kinetic_energy_and_motion": "O 91%; stretches La–O"}, {"frequency_cm-1": 271, "symmetry": "Bu", "allowed_in": "infrared", "gruneisen_parameter": 2.18, "slope_cm-1_per_GPa": 5.5, "kinetic_energy_and_motion": "O 92%; stretches La–O"}, {"frequency_cm-1": 275, "symmetry": "Ag", "allowed_in": "Raman", "gruneisen_parameter": 1.53, "slope_cm-1_per_GPa": 3.9, "kinetic_energy_and_motion": "O 99%; stretches La–O"}, {"frequency_cm-1": 307, "symmetry": "Bg", "allowed_in": "Raman", "gruneisen_parameter": 1.06, "slope_cm-1_per_GPa": 3.0, "kinetic_energy_and_motion": "O 95%; stretches La–O"}, {"frequency_cm-1": 318, "symmetry": "Bu", "allowed_in": "infrared", "gruneisen_parameter": 1.71, "slope_cm-1_per_GPa": 5.0, "kinetic_energy_and_motion": "O 97%; stretches La–O"}, {"frequency_cm-1": 321, "symmetry": "Au", "allowed_in": "infrared", "gruneisen_parameter": 0.97, "slope_cm-1_per_GPa": 2.9, "kinetic_energy_and_motion": "O 94%; stretches La–O"}, {"frequency_cm-1": 344, "symmetry": "Ag", "allowed_in": "Raman", "gruneisen_parameter": 1.49, "slope_cm-1_per_GPa": 4.7, "kinetic_energy_and_motion": "O 99%; stretches La–O"}, {"frequency_cm-1": 352, "symmetry": "Au", "allowed_in": "infrared", "gruneisen_parameter": 0.55, "slope_cm-1_per_GPa": 1.8, "kinetic_energy_and_motion": "O 96%; bends CrO₄ groups"}, {"frequency_cm-1": 368, "symmetry": "Ag", "allowed_in": "Raman", "gruneisen_parameter": 0.09, "slope_cm-1_per_GPa": 0.3, "kinetic_energy_and_motion": "O 89%; bends CrO₄ groups"}, {"frequency_cm-1": 368, "symmetry": "Bg", "allowed_in": "Raman", "gruneisen_parameter": 1.31, "slope_cm-1_per_GPa": 4.5, "kinetic_energy_and_motion": "O 99%; stretches La–O"}, {"frequency_cm-1": 369, "symmetry": "Au", "allowed_in": "infrared", "gruneisen_parameter": 0.42, "slope_cm-1_per_GPa": 1.4, "kinetic_energy_and_motion": "O 97%; bends CrO₄ groups"}, {"frequency_cm-1": 374, "symmetry": "Ag", "allowed_in": "Raman", "gruneisen_parameter": 1.03, "slope_cm-1_per_GPa": 3.5, "kinetic_energy_and_motion": "O 100%; bends CrO₄ groups"}, {"frequency_cm-1": 376, "symmetry": "Bu", "allowed_in": "infrared", "gruneisen_parameter": 0.31, "slope_cm-1_per_GPa": 1.1, "kinetic_energy_and_motion": "O 80%, Cr 20%; bends CrO₄ groups"}, {"frequency_cm-1": 381, "symmetry": "Ag", "allowed_in": "Raman", "gruneisen_parameter": 1.16, "slope_cm-1_per_GPa": 4.1, "kinetic_energy_and_motion": "O 100%; stretches La–O"}, {"frequency_cm-1": 388, "symmetry": "Au", "allowed_in": "infrared", "gruneisen_parameter": 0.29, "slope_cm-1_per_GPa": 1.0, "kinetic_energy_and_motion": "O 82%, Cr 17%; bends CrO₄ groups"}, {"frequency_cm-1": 396, "symmetry": "Bg", "allowed_in": "Raman", "gruneisen_parameter": 0.46, "slope_cm-1_per_GPa": 1.7, "kinetic_energy_and_motion": "O 81%, Cr 19%; bends CrO₄ groups"}, {"frequency_cm-1": 405, "symmetry": "Bg", "allowed_in": "Raman", "gruneisen_parameter": 0.55, "slope_cm-1_per_GPa": 2.0, "kinetic_energy_and_motion": "O 79%, Cr 21%; bends CrO₄ groups"}, {"frequency_cm-1": 407, "symmetry": "Bu", "allowed_in": "infrared", "gruneisen_parameter": 0.73, "slope_cm-1_per_GPa": 2.7, "kinetic_energy_and_motion": "O 94%; bends CrO₄ groups"}, {"frequency_cm-1": 408, "symmetry": "Ag", "allowed_in": "Raman", "gruneisen_parameter": 0.21, "slope_cm-1_per_GPa": 0.8, "kinetic_energy_and_motion": "O 85%; bends CrO₄ groups"}, {"frequency_cm-1": 416, "symmetry": "Bu", "allowed_in": "infrared", "gruneisen_parameter": 0.78, "slope_cm-1_per_GPa": 3.0, "kinetic_energy_and_motion": "O 81%, Cr 17%; stretches La–O"}, {"frequency_cm-1": 447, "symmetry": "Bg", "allowed_in": "Raman", "gruneisen_parameter": 0.93, "slope_cm-1_per_GPa": 3.8, "kinetic_energy_and_motion": "O 98%; stretches La–O"}, {"frequency_cm-1": 463, "symmetry": "Au", "allowed_in": "infrared", "gruneisen_parameter": 0.9, "slope_cm-1_per_GPa": 3.8, "kinetic_energy_and_motion": "O 97%; stretches La–O"}, {"frequency_cm-1": 868, "symmetry": "Bu", "allowed_in": "infrared", "gruneisen_parameter": 0.29, "slope_cm-1_per_GPa": 2.3, "kinetic_energy_and_motion": "O 66%, Cr 34%; stretches Cr–O antisymmetrically"}, {"frequency_cm-1": 898, "symmetry": "Au", "allowed_in": "infrared", "gruneisen_parameter": 0.33, "slope_cm-1_per_GPa": 2.7, "kinetic_energy_and_motion": "O 75%, Cr 24%; stretches Cr–O"}, {"frequency_cm-1": 907, "symmetry": "Ag", "allowed_in": "Raman", "gruneisen_parameter": 0.37, "slope_cm-1_per_GPa": 3.1, "kinetic_energy_and_motion": "O 77%, Cr 23%; stretches Cr–O"}, {"frequency_cm-1": 917, "symmetry": "Au", "allowed_in": "infrared", "gruneisen_parameter": 0.37, "slope_cm-1_per_GPa": 3.1, "kinetic_energy_and_motion": "O 90%; stretches Cr–O"}, {"frequency_cm-1": 922, "symmetry": "Ag", "allowed_in": "Raman", "gruneisen_parameter": 0.37, "slope_cm-1_per_GPa": 3.1, "kinetic_energy_and_motion": "O 92%; stretches Cr–O"}, {"frequency_cm-1": 942, "symmetry": "Bg", "allowed_in": "Raman", "gruneisen_parameter": 0.39, "slope_cm-1_per_GPa": 3.4, "kinetic_energy_and_motion": "O 66%, Cr 34%; stretches Cr–O antisymmetrically"}, {"frequency_cm-1": 947, "symmetry": "Bu", "allowed_in": "infrared", "gruneisen_parameter": 0.41, "slope_cm-1_per_GPa": 3.6, "kinetic_energy_and_motion": "O 67%, Cr 33%; stretches Cr–O antisymmetrically"}, {"frequency_cm-1": 959, "symmetry": "Bg", "allowed_in": "Raman", "gruneisen_parameter": 0.36, "slope_cm-1_per_GPa": 3.1, "kinetic_energy_and_motion": "O 68%, Cr 32%; stretches Cr–O antisymmetrically"}], "bulk_modulus_GPa": 109, "percent_change_of_axes_for_1_percent_of_volume": {"a": 0.38, "b": 0.28, "c": 0.35}}, "ground_state": {"method": "r²SCAN", "program": "dft", "energy_above_hull_meV_per_atom": 0, "magnetic_order": "none"}, "notes_on_the_results": {"notes": ["A separate calculation of its harmonic spectrum, by frozen waves, found no imaginary mode at its own wavevectors."]}, "run_times": {"this_property": ["r²SCAN relaxation in a fixed cell, 7 runs (18 atoms, 144 k-points): from 12 s (1 step) to 22 s (5 steps) on 16 vCPUs (AMD EPYC), summing to 1.9 min.", "r²SCAN DFPT Γ-point phonons with their ground state, 3 runs (18 atoms, 72 k-points): 37 to 86 s each on 16 vCPUs (Intel Xeon), summing to 3.3 min.", "Together these used 83 vCPU-minutes."]}}